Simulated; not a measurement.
{"formula": "Ag2BiTeO6", "space_group": "R-3", "property": "magnetic ground state among collinear orders", "method": {"name": "r²SCAN", "program": "dft", "known_error": "On oxides and halides that come out as metals without a U in our tests, it told rightly whether a magnet has a net moment or is an antiferromagnet in 25 of 44, and gave moments to 32 of 38 that have no magnetic order. Its competing phases and elements may have used any of our builds. Put on one zero, their energies agreed within 0.13 meV per atom in nine of ten, but about one magnetic run in fifty ended in another state."}, "notes": ["The moments are spins alone, and a site's is that within a sphere whose radius is about 0.4 of its atom's shortest bond.", "The values with spin–orbit coupling rest on a further run, with no atom moved and the spins started along c. All the others leave it out.", "Without a U, r²SCAN can turn an insulating oxide or halide with moments into a metal.", "r²SCAN can give a metal moments that are too large, or that the real one lacks, and can choose the wrong order."], "caution": "Some of these results are doubtful; see the notes after them.", "structure": {"cell": {"a": 5.718, "c": 14.117}, "sites": [["Ag", "6c", 0, 0, 0.25], ["Bi", "3a", 0, 0, 0], ["Te", "3b", 0, 0, 0.5], ["O", "18f", 0.0347, 0.4124, 0.2452]], "relaxed_in": "r²SCAN", "starting_structure": "a calculated one from the Alexandria database"}, "values": {"magnetic_order": "ferromagnetic", "kind_of_order_is_decided_in_this_method": false, "net_moment_μB_per_formula_unit": 0.7, "magnetisation_T": 0.062, "site_moments_μB": {"Ag": 0.08, "Bi": 0.04, "O": 0.08}, "spin_polarisation_at_fermi_level_percent": -14, "with_spin_orbit": {"net_spin_moment_μB_per_formula_unit": 0.73}, "without_it_on_the_same_k_points": {"net_spin_moment_μB_per_formula_unit": 0.75}, "list_of_orders": [{"order": "parallel spins", "energy_meV_per_magnetic_atom": 0}, {"order": "no moments", "energy_meV_per_magnetic_atom": 4.6}]}, "ground_state": {"method": "r²SCAN", "program": "dft", "energy_above_hull_meV_per_atom": 77}, "notes_on_the_results": {"notes": ["By their coarse meshes of k-points, the list's energies can be several meV off.", "The polarisation is averaged over about 0.1 eV, and is negative since it favours the minority spin.", "The magnetic order is undecided, since the lowest states are too close to rank with confidence. One of them has no moments, and the values are for another.", "No state is clearly lower than this one, of those found from seven collinear starts. The list's distances and energies, per Ag, are from rougher runs with fewer k-points, on the structure relaxed from parallel spins. With the two compared states relaxed and with the full k-points, the best other state lies 3.4 meV per Ag higher. One rougher run, whose opposed spins are slight within the atomic spheres, ended 1.7 meV per Ag above parallel spins, and isn't counted among the other states.", "It isn't a half-metal: the majority spin has a gap of 2.07 eV, but the Fermi level lies 0.16 eV below it."]}}